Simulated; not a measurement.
{"formula": "Sr3CaIrO6", "space_group": "R-3c", "property": "vacancy", "of": {"defect": "Ca vacancy", "charge": 0}, "method": {"name": "r²SCAN supercell, relaxed in a fixed cell", "program": "dft", "known_error": "In 25 pure metals the vacancy's energy was 0.3 eV from the measured one on average and up to 1.1 eV off, and five vacancies other than O's in compounds with a gap were 0.2 to 1.1 eV too low; no alloy or metallic compound was checked, and of magnetic compounds only two oxides, whose O vacancies were 0.3 and 0.9 eV too high."}, "notes": ["It is in a ferromagnetic supercell of 88 atoms that repeats every 11.5 Å.", "In the compound the chemical potential of Ca is at most its element's, and wherever it is lower, the vacancy costs less by as much.", "Only the neutral defect was calculated, though in a crystal with a gap a charged one may cost less.", "The values leave out spin–orbit coupling.", "The remaining notes are on the crystal's structure and ground state.", "The magnetic orders were compared without spin–orbit coupling, which is strong on Ir, and can change which is lowest.", "r²SCAN can choose the wrong magnetic order, or give one to a crystal that really has none."], "caution": "The crystal's structure or ground state is in some doubt; see the notes after the results.", "structure": {"cell": {"a": 9.743, "c": 11.459}, "sites": [["Sr", "18e", 0.3639, 0, 0.25], ["Ca", "6a", 0, 0, 0.25], ["Ir", "6b", 0, 0, 0], ["O", "36f", 0.0239, 0.1798, 0.3946]], "relaxed_in": "r²SCAN", "starting_structure": "a calculated one from the Materials Project"}, "values": {"formation_energy_with_its_atom_put_in_its_element_eV": 5.54, "the_same_with_no_atom_moved_eV": 6.63, "element_as": "fcc Ca (space group Fm-3m)", "change_of_net_moment_muB": 2.0}, "ground_state": {"method": "r²SCAN", "program": "dft", "energy_above_hull_meV_per_atom": 0, "magnetic_order": "ferromagnetic"}, "notes_on_the_results": {"notes": ["Relaxing moves the nearest atoms: 6 O by 0.09 Å outwards.", "The crystal's gap in r²SCAN is 0.14 eV, and the vacancy leaves no level deep in it, and no free electrons or holes.", "A learned potential (PET-OMat) gave DFT its first guess, and found no other low minimum by pushing the atoms around this vacancy. Four further starting structures for DFT had a new bond between two of the vacancy's anions. Those gave no clearly lower form. Also relaxed: the same site from a starting structure with bonded anions, 3.52 eV higher (its largest move is O's 1.05 Å and its shortest new contact is O–O at 1.47 Å); the same site from a starting structure with bonded anions, 3.54 eV higher (its largest move is O's 1.04 Å, its shortest new contact is O–O at 1.47 Å and its highest filled level lies about 0.1 eV above the valence band); the same site from a starting structure with bonded anions, 3.62 eV higher (its largest move is O's 1.06 Å and its shortest new contact is O–O at 1.47 Å).", "The remaining notes are on the crystal's structure and ground state.", "A distortion to a lower symmetry strains the crystal by up to 0.8% and shifts atoms by up to 0.03 Å, which is averaged out in the structure that is given.", "Without a U, the gap in r²SCAN of a compound with moments on an open d shell can be several times too narrow."]}, "run_times": {"this_property": ["The learned potential PET-OMat, relaxations of a supercell with a vacancy (87 atoms, 1 defect position): 69 s on 16 vCPUs (AMD EPYC).", "r²SCAN relaxation in a fixed cell, 6 runs (8 k-points, spin-polarised): from 1.8 min (88 atoms, 5 steps) to 5.8 min (87 atoms, 17 steps) on 16 vCPUs (AMD EPYC), summing to 21 min.", "r²SCAN single point, 9 runs (spin-polarised): from 23 s (22 atoms, 144 k-points) to 3.4 min (87 atoms, 36 k-points) on 16 vCPUs (AMD EPYC), summing to 14 min.", "r²SCAN single point (22 atoms, 32 k-points, spin-polarised): 27 s on 4 vCPUs (AMD EPYC).", "Together these used 9.5 vCPU-hours.", "Its runs, timed or not, include those on the perfect crystal, but not any shared ones behind its element's energy."]}}